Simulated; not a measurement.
{"formula": "Eu3S4", "space_group": "I-43d", "property": "relaxed structure and ground state", "method": {"name": "PBE0", "program": "dft", "in_general": "The crystal is relaxed with density functional theory in a plane-wave PAW code, using PBE0, a hybrid functional with a quarter of exact exchange, with spin. DFT starts from a learned potential's guess (PET-MAD or PET-OMat) where that lies near the starting structure, and from the starting structure too where the guess goes far. A few collinear magnetic orders are tried wherever a moment survives, and the relaxation keeps the starting symmetry unless such an order lowers it. All this is at 0 K, for perfectly ordered crystals, without zero-point energy, spin–orbit coupling, a Hubbard U or long-range dispersion forces. Here r²SCAN relaxes each crystal first and searches its magnetic orders. PBE0 then relaxes it again on a coarser k-mesh, and its energy is corrected to the usual mesh by the change that r²SCAN shows between the two. In HSE06, where we tested it, that leaves an error of about 2 meV per atom in an insulator, and up to 20 in a metal. Where both functionals give a crystal no moments and a gap of over 0.15 eV, and r²SCAN shows that the coarser mesh displaces its structure, that is corrected in the same way."}, "notes": ["Eu's 4f electrons are in the valence. Functionals often place such levels poorly, and we haven't tested PBE0 on them."], "caution": "Some of these results are doubtful; see the notes after them.", "structure": {"cell": {"a": 8.565}, "sites": [["Eu", "12a", 0.375, 0, 0.25], ["S", "16c", 0.0715, 0.0715, 0.0715]], "relaxed_in": "PBE0", "starting_structure": "a measured one from the Crystallography Open Database", "before_relaxation": {"space_group": "I-43d", "cell": {"a": 8.527}, "sites": [["Eu", "12a", 0.375, 0, 0.25], ["S", "16c", 0.0721, 0.0721, 0.0721]]}}, "values": {"volume_Å3_per_atom": 22.44, "density_g_per_cm3": 6.18, "formation_energy_eV_per_atom": -1.929, "band_gap_eV": 0.0, "magnetic_order": "antiferromagnetic", "net_spin_moment_μB_per_formula_unit": 0.0, "largest_atomic_spin_moment_μB": 6.37}, "measured": ["Measured at an unlisted temperature: a = 8.527 Å (Palazzi and Jaulmes, Materials Research Bulletin 13, 1153, 1978; COD 1525042). The relaxed volume is 1.3% larger. In the measured cell, the relaxed fractional coordinates put every atom within 0.01 Å of its measured place."], "notes_on_the_results": {"notes": ["Relaxed Eu₃S₄: space group I-43d, 14 atoms in the primitive cell, 22.44 Å³ per atom, 6.18 g/cm³", "Neighbours: Eu has 8 S (4 at 2.86 and 4 at 3.08 Å). S has 6 Eu (3 at 2.86 and 3 at 3.08 Å).", "Formation energy: −1.929 eV per atom, from distorted bcc Eu (space group Cmme, antiferromagnetic in the lowest state that our search found in PBE0) and orthorhombic S₈ (space group Fddd).", "A moment of about 6 μB marks Eu as trivalent, or nearly so. The real trivalent ion has no moment in its ground state, since its orbital moment, which is left out here, cancels its spin. Functionals also tend to put its one empty majority-spin 4f level too low, which can make a gap far too narrow.", "Magnetism: antiferromagnetic, with no net moment. Spins are opposed in half of the Eu–Eu pairs at 4.01 Å and in half at 4.79 Å. The pairs that S bridges at over 140° are Eu–S–Eu at 5.86 Å (162°), half opposed. The moments within atomic spheres, whose radii are about 0.4 of each atom's shortest bond and so grow with it, are Eu ±6.37 and ±6.34; S ±0.04 μB. r²SCAN puts a state with other moments lower, but this is the lowest that PBE0 reached. r²SCAN ranked the orders without a gap, which changes the couplings, so an order that wasn't tried in PBE0 may lie lower. PBE0 didn't give both parallel and opposed spins in states that can be compared, so no energy between orders is given. In r²SCAN itself, the best order with opposed spins lies 25 meV per Eu above parallel spins.", "This order strains the crystal by up to 0.3% and shifts atoms by up to 0.03 Å, which is averaged out in the structure above. Before that averaging, 2/3 of Eu has 8 S at 2.85 to 3.12 Å, 1/6 has 8 S at 2.84 to 3.08 Å and 1/6 has 8 S at 2.85 to 3.10 Å.", "PBE0 began from r²SCAN's result, and ran on a coarser k-mesh. r²SCAN makes this crystal a metal, unlike PBE0, so it can't correct the energy for that mesh, which may leave it off by a few meV per atom.", "r²SCAN had relaxed the crystal to 22.53 Å³ per atom.", "Band gap (PBE0): none, or under 0.05 eV. The band edges aren't followed once the gap has closed, so how far the bands overlap or have crossed is unknown. The run keeps the crystal's symmetry, so it would miss a gap that needs orbitals or charges to order."], "on_the_method": {"caveats": ["A moment of about 6 μB marks Eu as trivalent, or nearly so. The real trivalent ion has no moment in its ground state, since its orbital moment, which is left out here, cancels its spin. Functionals also tend to put its one empty majority-spin 4f level too low, which can make a gap far too narrow."]}}, "run_times": {"this_calculation": ["r²SCAN single point, 9 runs (14 atoms, spin-polarised): from 20 s (3×3×3 k-mesh) to 87 s (256 k-points) on 4 vCPUs (AMD EPYC), summing to 8.0 min.", "r²SCAN single point (14 atoms, 7×7×7 k-mesh, spin-polarised): 22 s on 16 vCPUs (AMD EPYC).", "r²SCAN relaxation (14 atoms, 5×5×5 k-mesh, spin-polarised, 4 steps): 39 s on 16 vCPUs (AMD EPYC).", "r²SCAN single point, 7 runs (spin-polarised): from 9 s (14 atoms, 5×5×5 k-mesh, light settings) to 91 s (28 atoms, 64 k-points, light settings) on 16 vCPUs (AMD EPYC), summing to 5.3 min.", "r²SCAN single point, 7 runs (14 atoms, 32 k-points, spin-polarised): from 13 s to 26 s (both of those: light settings) on 4 vCPUs (AMD EPYC), summing to 2.5 min.", "r²SCAN relaxation (28 atoms, 128 k-points, spin-polarised, 5 steps): 4.4 min on 16 vCPUs (AMD EPYC).", "r²SCAN+U single point, 22 runs (14 atoms, spin-polarised): from 26 s to 27 min (both of those: 3×3×3 k-mesh) on 4 vCPUs (AMD EPYC), summing to 1.8 h.", "r²SCAN+U single point, 3 runs (spin-polarised): from 98 s (14 atoms, 5×5×5 k-mesh, light settings) to 5.1 min (28 atoms, 54 k-points, light settings) on 16 vCPUs (AMD EPYC), summing to 11 min.", "r²SCAN+U single point, 2 runs (28 atoms, spin-polarised): 28 min (64 k-points, light settings) and 36 min (128 k-points) on 32 vCPUs.", "r²SCAN+U search for the lowest filling of the orbitals, 2 runs (14 atoms, 2×2×2 k-mesh, spin-polarised, light settings): 55 s to 11 min each on 4 vCPUs (AMD EPYC).", "r²SCAN+U single point, with its SCF unconverged (14 atoms, 3×3×3 k-mesh, spin-polarised): 4.0 min on 4 vCPUs (AMD EPYC).", "r²SCAN+U single point, with its SCF unconverged, 4 runs (28 atoms, spin-polarised): from 8.1 min to 3.7 h (both of those: 54 k-points, light settings) on 16 vCPUs (AMD EPYC), summing to 4.5 h.", "PBE0 single point, 2 runs (14 atoms, 32 k-points, spin-polarised): 2.3 to 21 min each on 16 vCPUs (AMD EPYC).", "PBEsol+U single point, 3 runs (spin-polarised): from 6 s (14 atoms, 2×2×2 k-mesh) to 6.1 min (28 atoms, 4 k-points) on 4 vCPUs (AMD EPYC), summing to 6.9 min.", "PBEsol+U search for the lowest filling of the orbitals, 3 runs (spin-polarised, light settings): from 3.7 min (14 atoms, 2×2×2 k-mesh) to 7.9 min (28 atoms, 4 k-points) on 4 vCPUs (AMD EPYC), summing to 19 min.", "PBEsol+U single point, 3 runs (spin-polarised): from 6 s (14 atoms, 2×2×2 k-mesh) to 16 s (28 atoms, 4 k-points) on 4 vCPUs (AMD EPYC), summing to 33 s.", "PBE0 single point, 2 runs (28 atoms, spin-polarised): 3.1 min (3×3×3 k-mesh) and 11 min (16 k-points) on 32 vCPUs (AMD EPYC).", "PBE0 single point, with its SCF unconverged, 4 runs (28 atoms, spin-polarised): from 3.3 min to 23 min (both of those: 3×3×3 k-mesh) on 32 vCPUs, summing to 54 min.", "PBE0 relaxation (28 atoms, 16 k-points, spin-polarised, 4 steps): 13 min on 32 vCPUs (AMD EPYC).", "PBE0 relaxation (14 atoms, 32 k-points, spin-polarised, 7 steps): 25 min on 16 vCPUs (AMD EPYC).", "r²SCAN single point with band energies (28 atoms, 128 k-points, bands at 126 k-points, spin-polarised): 5.2 min on 16 vCPUs (Intel Xeon).", "PBE0 single point with band energies, 3 runs (28 atoms, 3×3×3 k-mesh, spin-polarised): from 7.5 min (bands at 9 k-points) to 20 min (bands at 20 k-points) on 32 vCPUs, summing to 38 min.", "Together these used 200 vCPU-hours."]}}